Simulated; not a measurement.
{"step": "MoH2Cp2* → MoH2(Cp)* + (Cp)*", "covered_by": "H*, 20 in the cell, or 11.4 a nm²", "abbreviations": {"Cp": "cyclopentadienyl, C5H5"}, "face": "Mo(110)", "about": "Part of a network of reactions for the thermal atomic layer deposition of Mo on itself. The slab was cut from the crystal at rev-vdW-DF2's lattice (a = 3.149 Å), and is 6.7 Å thick, with its lowest 50% of atoms held. In rev-vdW-DF2's tests of this slab with Cl, CO and an adatom, a finer k-mesh than the energies' moved an energy of adsorption by up to 0.03 eV (1.5%), a wider cell (where the site was the same) by 0.02 eV (0.8%), and more held layers by 0.02 eV (0.9%), where the percentages are of those energies' mean size. ", "method": "Plane-wave PAW DFT in our DFT code. rev-vdW-DF2 made the structures and vibrations, from starts that learned potentials proposed, and r²SCAN+rVV10, optB88-vdW and RPBE are single points on those structures. optB88-vdW is close kin to rev-vdW-DF2, so their agreement shows little. RPBE has no dispersion, so it binds large fragments too weakly, to the slab and to each other. A star marks what is adsorbed. Energies are electronic, with no zero-point energy unless they say so. PET-MAD ran with D3 dispersion. The slab is Mo100, with its lowest 50 atoms held, in a cell of 1.75 nm² by 25 Å, with a dipole correction. Its k-mesh is 2×2 shifted for structures and 3×3 for energies, which are extrapolated from a Gaussian smearing of 0.2 eV. Each energy had a search for lower electronic states. rev-vdW-DF2's also tested for a magnet, and the other methods have spin only where it found one. In a bond or a structure the slab's atoms are marked (s) and the layer's (l), and z is from the slab's highest atom under the layer alone. Atoms count as bonded within 1.22 times the sum of their covalent radii plus 0.1 Å, and hollows of different stacking aren't told apart. Wavenumbers are with the slab held still, so by the reduced mass the stretch of a bond to one of its atoms is too low, by up to about half where that atom is much the lighter. The layer is held still too, so the stretch of a heavy atom's bond to one of its light atoms can be several times too low. The layer's copies are spectators, and whatever the equation names is added to them. Every structure has that same count, which stay whole on the slab but are arranged anew, and its energy is taken against the layer alone, as its own search arranged it, which needn't be the lowest way. What is added can squeeze the spectators into the rest of a small cell, which can cost more than on a wide face at this coverage. Only a metal atom that is added, bare or in a complex, may bond to spectators, and not if one of its ligands is their like. Any other bond to one counts as another species, and so as another step. Whether such a layer would form, or last at a process's temperature, isn't tested here. Each reactant and product is at its lowest found, in a cell of its own with the whole layer. But MoH2Cp2* was sought by landing the free molecule, so a lower form may lie behind a barrier. A path may pass through such a form, and the values still count from the given one.", "the_layer_alone_in_rev-vdW-DF2": {"copies_by_their_bonds": {"H to 3 Mo": 20}}, "search": "The learned potential PET-MAD began 64 scans, tried tops in 128 further arrangements of the spectators, and refined the lowest. A further search put DFT's top on the clean face among the spectators. Another search began from a low pose of MoH2Cp2* that DFT had relaxed. DFT tried only the lowest few paths, and a lower one may exist. Moves between sites, of the spectators too, are taken to be faster than the step.", "known_errors": ["Against 15 barriers of small molecules on Ru, Rh, Ir and NiAl, derived from measurements (three are those of functionals that match molecular beams, one of them RPBE), the mean absolute error was 0.41 eV (46% of the mean size) in rev-vdW-DF2, 0.50 (55%) in r²SCAN+rVV10, 0.35 (39%) in optB88-vdW and 0.16 (18%) in RPBE. On average rev-vdW-DF2 put the 7 from the gas 0.56 eV (77%) too low, the 5 splittings on the surface 0.29 eV (31%) too low and the 3 recombinations 0.28 eV (22%) too high. In rev-vdW-DF2, 29 differences between them of over 0.2 eV (0.87 on average) were 58% off, and 86% had the right sign. So rev-vdW-DF2 missed our pass mark (0.2 eV and 25%, with differences under 50% off and 85% right in sign). RPBE met it. Trends between faces are barely tested. No measured case had a halogen, a precursor or a large ligand, or was on Mo or a silicide.", "In all 26 whole reactions that were checked against tabulated enthalpies (of metal halides, carbonyls and RuO₄), all four methods put the way from the gaseous precursor to the film too far uphill, by a mean 1.6 to 1.9 eV a molecule (47% to 57% of the mean size). Their spread doesn't show this error, and how it's shared among the steps is unknown.", "That check is of clean faces. Among spectators only two values were checked, water's binding among O on Ru and CO's barrier to burning among O on Rh (with 0.44 of a layer, against the measured 0.5), and the mean absolute error was 0.18 eV (20% of the mean size) in rev-vdW-DF2, 0.33 (37%) in r²SCAN+rVV10, 0.18 (21%) in optB88-vdW and 0.27 (30%) in RPBE. These are too few for a pass.", "A lower arrangement may exist. A fragment that is no step's reactant has seldom had such a start.", "Of 161 random states and tops on covered faces, a search twice as long from another seed found one lower by over 0.1 eV for 29 (18%), by 1.12 eV at most, and only a higher one for 25. It found one for 1 of the 2 that had none.", "In 14 random cases with no spin in the narrower cells, VASP's r²SCAN+rVV10 gave the saddles' heights over their two ends within 0.008 eV of this program's on average (1.0% of their mean size), and 0.04 eV at worst."], "outcome": "The top is a saddle that was converged on DFT's forces, with a negative curvature along its mode. DFT relaxations from its two sides gave the structures before and after it. Those could stop at 0.05 eV/Å, so either may be a shelf and no true minimum.", "top_above_the_reactants_eV": {"covered": {"rev-vdW-DF2": 0.17, "r²SCAN+rVV10": 0.2, "optB88-vdW": 0.15, "RPBE": 0.17, "range": "0.05 eV, 29% of their mean size (0.05 eV without RPBE)"}, "clean": {"rev-vdW-DF2": 0.31, "r²SCAN+rVV10": 0.3, "optB88-vdW": 0.27, "RPBE": 0.18}}, "top_above_the_free_molecule_eV": {"covered": {"rev-vdW-DF2": -3.39, "r²SCAN+rVV10": -3.75, "optB88-vdW": -3.2, "RPBE": -1.05, "range": "2.70 eV, 95% of their mean size (0.55 eV without RPBE)", "signs": "agree"}, "clean": {"rev-vdW-DF2": -4.31, "r²SCAN+rVV10": -4.72, "optB88-vdW": -4.15, "RPBE": -2.17}}, "rise_of_the_top_from_the_clean_face_eV": {"rev-vdW-DF2": 0.92, "r²SCAN+rVV10": 0.98, "optB88-vdW": 0.95, "RPBE": 1.11, "range": "0.19 eV, 19% of their mean size (0.06 eV without RPBE)", "signs": "agree"}, "entrance": "PET-MAD pressed the molecule through the layer onto the slab and lifted it off in several ways, and DFT relaxed only the highest point of the lowest one or two, with the height of its centre held and springs that keep its bonds from stretching far, which can raise it. A point whose layer then moved by over 0.8 Å is passed over, so the easiest way in may be lower. It lay 3.5 Å from the slab, and at -0.57 eV against the free molecule in rev-vdW-DF2. So no clear barrier over the gas was seen, but the potential may hide one further in.", "rates": {"about": "By transition-state theory, at kT/h over the highest in free energy of the top and the two sides, with no tunnelling, diffusion or count of equivalent paths. Where two fragments meet, a constant is per site, and is to be multiplied by both coverages. The adsorbate's atoms vibrate harmonically on a rigid slab, with imaginary modes and those under 50 cm⁻¹ raised to that, which understates the entropy of what is loosely bound. They leave out the layer's own vibrations and the entropy of its arrangements. The products apart have no energy here, so no rise to them is counted.", "°C": [200, 300, 400], "forward": {"rev-vdW-DF2_zero_point_change_to_the_top_eV": 0.02, "rev-vdW-DF2_prefactor_over_the_top_at_300_°C_per_s": "2.4e+12", "log10_rate_constant_per_s": {"rev-vdW-DF2": [10.3, 10.7, 11.0], "r²SCAN+rVV10": [10.1, 10.5, 10.8], "optB88-vdW": [10.6, 10.9, 11.1], "RPBE": [10.4, 10.8, 11.0], "range": [0.5, 0.4, 0.3], "range_without_RPBE": [0.5, 0.4, 0.3]}}, "from_the_gas": {"about": "Of an ideal gas that is trapped at every collision, and then either leaves or takes this step, on 15 sites a nm². It assumes a free way to where the path begins, which may be a ready hole in the layer, so the real chance may be orders of magnitude lower.", "collisions_per_site_and_s_at_10_Pa": [5300.0, 4900.0, 4500.0], "log10_chance_per_collision_if_the_way_in_is_free": {"rev-vdW-DF2": [0.0, 0.0, 0.0], "r²SCAN+rVV10": [0.0, 0.0, 0.0], "optB88-vdW": [0.0, 0.0, 0.0], "RPBE": [0.0, 0.0, 0.0], "range": [0.0, 0.0, 0.0], "range_without_RPBE": [0.0, 0.0, 0.0]}}}, "in_rev-vdW-DF2": {"apart": {"MoH2Cp2*": "Mo to 4 Mo; C to 1 Mo (×2); C to 2 Mo (×3); H to 1 Mo (×2)"}, "along_the_path": {"before": {"eV_against_the_top_on_the_structures_mesh": -0.02, "parting_Mo1–C14_Å": 2.52, "bonded": "Mo to 4 Mo; C to 2 Mo (×2); C to 1 Mo (×3); H to 2 Mo; H to 1 Mo"}, "top": {"eV_against_the_top_on_the_structures_mesh": 0.0, "parting_Mo1–C14_Å": 2.78, "bonded": "Mo to 4 Mo; C to 2 Mo (×4); C to 1 Mo; H to 2 Mo; H to 1 Mo"}, "after": {"eV_against_the_top_on_the_structures_mesh": -0.04, "parting_Mo1–C14_Å": 3.25, "bonded": "Mo to 4 Mo; C to 2 Mo (×4); C to 1 Mo; H to 2 Mo; H to 1 Mo"}}, "at_the_top": {"bonds_to_the_slab_Å": {"Mo1–Mo(s)": [2.58, 2.64, 2.95, 3.07], "C12–Mo(s)": [2.31, 2.54], "C14–Mo(s)": [2.18], "C16–Mo(s)": [2.31, 2.52], "C18–Mo(s)": [2.3, 2.69], "C20–Mo(s)": [2.31, 2.68], "H22–Mo(s)": [2.0, 2.01], "H23–Mo(s)": [1.9]}, "own_bonds_Å": {"Mo1–C2": 2.36, "Mo1–C4": 2.4, "C2–C4": 1.43, "Mo1–C6": 2.4, "C4–C6": 1.42, "Mo1–C8": 2.37, "C6–C8": 1.43, "Mo1–C10": 2.35, "C2–C10": 1.43, "C8–C10": 1.42, "C12–C14": 1.49, "C14–C16": 1.49, "C16–C18": 1.49, "C12–C20": 1.49, "C18–C20": 1.48, "Mo1–H22": 1.85, "Mo1–H23": 1.81}, "bader_charge_e": -1.34, "bader_charges_e": {"Mo1": 0.8, "C2": -0.13, "C4": -0.12, "C6": -0.13, "C8": -0.14, "C10": -0.13, "C12": -0.27, "C14": -0.26, "C16": -0.28, "C18": -0.23, "C20": -0.23}, "work_function_eV": {"the_layer_alone": 4.84, "with_it": 4.08}, "wavenumbers_cm-1": "39i 61 71 97 111 132 146 175 208 281 294 306 314 324 399 489 523 553 576 581 692 708 744 782 783 788 795 800 808 818 821 870 881 882 902 908 918 942 992 1001 1004 1012 1022 1047 1049 1109 1150 1161 1198 1208 1244 1247 1254 1282 1350 1351 1408 1416 1470 3025 3029 3058 3068 3070 3125 3132 3142 3146 3156", "to_the_nearest_spectators_Å": ["H23–H(l) 1.98", "H21–H(l) 2.32", "H19–H(l) 2.35"], "structure_Å": "Mo1 0.00 0.00 2.11; C2 1.90 -0.36 3.46; H3 2.74 -0.96 3.11; C4 1.78 1.05 3.33; H5 2.50 1.73 2.89; C6 0.55 1.43 3.94; H7 0.17 2.45 4.01; C8 -0.07 0.26 4.47; H9 -1.01 0.21 5.01; C10 0.76 -0.85 4.16; H11 0.56 -1.89 4.41; C12 -2.33 3.02 2.03; H13 -1.56 3.65 2.50; C14 -2.29 1.56 2.31; H15 -1.87 1.22 3.26; C16 -3.67 1.07 2.01; H17 -3.98 0.13 2.48; C18 -4.59 2.25 2.04; H19 -5.49 2.20 2.65; C20 -3.75 3.46 2.05; H21 -4.03 4.33 2.64; H22 0.31 -1.71 1.45; H23 -1.58 -0.86 1.89; Mo(s) -1.12 -1.29 0.10; Mo(s) -1.98 1.33 0.17; Mo(s) 1.62 -1.28 0.00; Mo(s) 0.74 1.34 0.03; Mo(s) -2.87 3.86 -0.05; Mo(s) -4.67 1.31 -0.05; Mo(s) -5.53 3.82 0.08; H(l) -2.60 -2.33 1.02; H(l) -5.22 5.57 1.09; H(l) -7.09 2.95 1.09"}}, "doubts": ["Some of these results are doubtful; see the notes after them."], "notes_on_the_results": {"doubts": ["MoH2Cp2* has a ring that lies on the surface, and holds its Mo by only one carbon, so it's well on the way to splitting.", "In rev-vdW-DF2 1 of 7 starts of MoH2Cp2* didn't stay as they were. The lowest of those became MoH2(cyclo[CCHCHCHCH])(Cp)* + H*, 0.32 eV above the given state, which may be short-lived.", "MoH2Cp2* on the clean face has a ring that lies on the slab, and holds its Mo by only one carbon, so it's well on the way to splitting.", "In rev-vdW-DF2 2 of 5 starts of MoH2Cp2* on the clean face didn't stay as they were. The lowest of those became MoH2(cyclo[CCHCHCHCH])(Cp)* + H*, 0.69 eV below the given state, which may be short-lived.", "On PET-MAD 19 of 64 starts of MoH2Cp2* on the clean face broke up, so it may split as it lands. Its state is only the lowest that stayed whole."]}, "run_times": ["a search for a fragment's layers with the learned potential PET-MAD (142 atoms): 2,122 s on 16 vCPUs (AMD EPYC).", "anneals by molecular dynamics, and relaxations with a learned potential, and not DFT (120 atoms): 104 s on one shared H100.", "relaxations with a learned potential, and not DFT (120 atoms): 1 s on one shared H100.", "rev-vdW-DF2 relaxation of a slab in our DFT code, 4 runs (120 atoms): 72 to 83 s each on 16 vCPUs (AMD EPYC).", "rev-vdW-DF2 single point on a slab in our DFT code, with a search for lower electronic states, 4 runs (120 to 143 atoms): 46 to 733 s each on 16 vCPUs (AMD EPYC).", "a search for a fragment's poses with the learned potential PET-MAD (123 atoms): 732 s on 16 vCPUs (AMD EPYC).", "a search for a step's saddles with the learned potential PET-MAD, 4 runs (123 to 143 atoms): 1,969 to 8,887 s each on 16 vCPUs (AMD EPYC).", "a search for a fragment's poses among spectators with the learned potential PET-MAD (143 atoms): 1,099 s on 16 vCPUs (AMD EPYC).", "rev-vdW-DF2 search for a saddle and its ends in our DFT code, with the learned potential PET-MAD choosing the steps, 2 runs (143 atoms): 3,205 to 3,482 s each on 16 vCPUs (AMD EPYC).", "r²SCAN+rVV10 single point on a slab in our DFT code, with a search for lower electronic states, 2 runs (120 to 143 atoms): 276 to 407 s each on 16 vCPUs (AMD EPYC).", "optB88-vdW single point on a slab in our DFT code, with a search for lower electronic states, 2 runs (120 to 143 atoms): 72 to 235 s each on 16 vCPUs (AMD EPYC, Intel Xeon).", "RPBE single point on a slab in our DFT code, with a search for lower electronic states, 2 runs (120 to 143 atoms): 81 to 119 s each on 16 vCPUs (AMD EPYC, Intel Xeon).", "rev-vdW-DF2 force constants of an adsorbate by finite differences in our DFT code, 4 runs (143 atoms): 1,029 to 1,864 s each on 16 vCPUs (AMD EPYC, Intel Xeon)."]}